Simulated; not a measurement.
{"subject": "Diffusion of one Os adatom on bare wurtzite ZnO(10-10)", "series": ["Adatoms on bare wurtzite ZnO(10-10), in which the adatom changes", "Os adatoms on bare faces of compounds and semiconductors, in which the substrate changes"], "substrate": "The cell has Zn₆₄O₆₄ and one adatom, in 12.90 × 10.39 Å at 90°, and is 24.8 Å high. The slab was cut from the bulk crystal, with 4 bilayers, of which the lowest 2 are held. Its back is bare. Its lattice constants are r²SCAN+rVV10's. The clean slab was relaxed in each semilocal method, also from one random shake, which found nothing lower by over 0.02 eV.", "method": {"r²SCAN+rVV10": "Plane-wave PAW in the DFT code, with a cutoff of 570 eV (the middle of a smooth one), 2 × 2 k-points shifted off Γ, Gaussian smearing of 0.01 eV extrapolated to zero, and a dipole correction. Spin is collinear, with a free moment. Each site and saddle is converged to 0.03 eV/Å on DFT's own forces, and each saddle's DFT curvature along its path is negative or nearly zero, unless a doubt says otherwise. Forces had an SCF tolerance of 1e-6 eV an atom, which is looser than the default. Each energy had the default, and the program's search for lower electronic states.", "rev-vdW-DF2": "Converged in the same way in the same cell, with a cutoff of 510 eV. r²SCAN+rVV10's points didn't give its barriers, so it had a search of its own, from those paths.", "PBEsol": "Converged in the same way in the same cell, with a cutoff of 510 eV. r²SCAN+rVV10's points didn't give its barriers, so it had a search of its own, from those paths.", "HSE06+D3(BJ)": "Single points on r²SCAN+rVV10's structures, at 510 eV, with the search for lower electronic states. D3 has its published weights, under which its coefficients can jump along a path, so the barriers are HSE06's without it. Only each route's highest saddle was repeated.", "search": "The learned potential PET-MAD-S v1.6.0 and then PET-OMat-S v1.0.0, corrected to this case's 116 r²SCAN+rVV10 points, proposed the structures. From 18 unlike places it found 6 sites and traced 14 paths between sites. Exchange with the surface's atoms isn't covered. Every energy here is DFT's, but which sites a saddle joins, and the stability of each point in other directions, rest on that corrected potential. Further rounds let routes stop at minima beneath the surface that lie above the lowest site, but DFT converged no lower route, so the sites and routes are the earlier rounds'.", "left_out": "The energies have no zero-point or thermal part, and no spin–orbit coupling. The cell is neutral, and the surface has no defects but those named."}, "known_errors": ["Against 87 measured barriers on flat faces, mostly of metals, r²SCAN+rVV10's median error is 26% (0.08 eV), more often too high than too low, which misses our mark of 20%. Between cases that share an adatom or a substrate and differ by over 0.1 eV, it has the right order in 169 of 186 pairs, with a mean error of 47% of the mean difference. The measurements have errors too, and those of different laboratories sometimes differ severalfold. Only 9 of them aren't on metals (Ge(001), Si(001), TiO2(110), graphene), and there the median error is 31% (0.09 eV), or 26% in PBEsol.", "Against 26 measured adsorption energies of metal atoms, nearly all on metals, r²SCAN+rVV10's median error is 26% (0.53 eV; always guessing the measured median gives 15%), and it binds too strongly in 21. That misses our mark of 10%.", "A harder search from other starts, begun on another potential, was made for 19 random cases of this sort (4 slower ones, on the less symmetric faces above all, had not ended, and may do worse). It changed 1 of 18 barriers by over 0.03 eV (+0.12 eV), and 3 more had a value in only one of the searches. Rearranged structures are only met by chance, and it met one over 0.1 eV below the usual search's lowest in 4 of those cases. In one its lowest site was 0.1 eV (3%) lower.", "Thicker or wider slabs of this sort weren't tried with an adatom."], "meanings": "An adsorption energy is from the clean slab and the free atom, and is negative where the atom binds. A barrier for hopping is the highest saddle on the lowest route that was found from the adatom's lowest site to a copy of it, less that site's energy. A structure counts as rearranged, and not as a site, if an atom of the slab has left its place, or if the adatom lies over 2 Å below where it would touch the slab from above (by covalent radii).", "doubts": ["Some of these results are doubtful; see the notes after them."], "energies_eV": {"barrier for hopping, in the easiest direction": {"r²SCAN+rVV10": 0.122, "rev-vdW-DF2": 1.119, "HSE06": 0.098}, "barrier for hopping, in any other direction": {"r²SCAN+rVV10": 1.092, "rev-vdW-DF2": 2.357, "HSE06": 1.099}, "adsorption energy": {"r²SCAN+rVV10": -2.713, "rev-vdW-DF2": -3.749, "PBEsol": -4.049, "HSE06+D3(BJ)": -2.368}, "adsorption energy in the rearranged structure": {"r²SCAN+rVV10": -3.737}}, "not_found": ["The barrier for hopping in the easiest direction isn't given in PBEsol, as PBEsol's lowest route runs below the site from which it starts, by 0.22 eV on the corrected potential, so the atom may be trapped on the way. That route's top lies 1.13 eV above the site.", "The barrier for hopping in any other direction isn't given in PBEsol, as PBEsol's lowest route runs below the site from which it starts, by 0.22 eV on the corrected potential, so the atom may be trapped on the way. That route's top lies 2.48 eV above the site."], "agreement_between_methods": ["The barrier for hopping spans 1.021 eV among these 3 methods, or 229% of their mean size.", "The adsorption energy spans 1.681 eV among these 4 methods, or 52% of their mean size.", "They agree on the sign of each energy that more than one of them gives."], "routes_in_r²SCAN+rVV10": {"barrier for hopping, in the easiest direction": "The route runs along [1-210]. On the corrected potential the route has 3 moves, of 0.9, 0.9 and 1.4 Å, and advances by (3.2, 0.0) Å. At its highest saddle it is mostly the surface's atoms that move.", "barrier for hopping, in any other direction": "The route runs across [1-210]. On the corrected potential the route has 3 moves, of 3.1, 1.6 and 0.9 Å, and advances by (0.0, -5.2) Å."}, "sites_and_saddles_in_r²SCAN+rVV10": {"lowest site": {"nearest_neighbours_A": "1 O at 1.81, 1 Zn at 2.43, 1 Zn at 2.73", "height_over_the_clean_slab's_outermost_atom_A": 1.47, "most_displaced_atom_of_the_slab": "Zn, by 1.16 Å, with its neighbours 1 O at 2.00, 1 O at 2.04, 1 O at 2.10, 1 Os at 2.43 Å", "adatom's_Bader_charge_e": 0.24, "adatom's_Hirshfeld_moment_muB": 1.82, "cell's_moment_muB": 2.0, "highest_filled_and_lowest_empty_level_at_the_sampled_k_points_from_the_vacuum_eV": {"r²SCAN+rVV10": [-4.7, -4.0], "HSE06+D3(BJ)": [-5.12, -3.5]}, "atoms_around_the_adatom_A": "Os 0.00 0.00 0.00; O 0.59 1.21 -1.22; Zn 0.71 -1.91 -1.33; Zn -2.19 -0.77 -1.44; Zn -0.96 1.64 -2.43; O -2.53 1.11 -1.52; O -0.92 -1.77 -2.55; Zn 2.27 1.55 -2.25; O 2.37 -1.72 -2.42"}, "saddle of the hop in the easiest direction": {"energy_over_the_lowest_site_eV": 0.122, "nearest_neighbours_A": "1 O at 1.98, 1 O at 2.42, 1 Zn at 2.48, 1 Zn at 2.60, 1 Zn at 2.89", "height_over_the_clean_slab's_outermost_atom_A": 1.43, "most_displaced_atom_of_the_slab": "Zn, by 0.79 Å", "adatom's_Bader_charge_e": 0.32, "adatom's_Hirshfeld_moment_muB": 3.42, "cell's_moment_muB": 4.0, "highest_filled_and_lowest_empty_level_at_the_sampled_k_points_from_the_vacuum_eV": {"r²SCAN+rVV10": [-4.86, -4.21], "HSE06+D3(BJ)": [-5.07, -3.76]}, "adatom's_rough_share_of_the_motion_along_the_path": 0.14, "atoms_around_the_adatom_A": "Os 0.00 0.00 0.00; O -1.16 0.93 -1.31; O 1.80 0.80 -1.40; Zn -1.23 -1.69 -1.33; Zn 1.78 -1.18 -1.49; Zn 0.33 1.43 -2.49; O 0.31 -1.94 -2.55; Zn -2.86 1.33 -2.19; O -2.88 -1.87 -2.32; O 0.29 3.38 -2.44"}, "saddle of the hop in another direction": {"energy_over_the_lowest_site_eV": 1.092, "nearest_neighbours_A": "2 Zn at 2.58", "height_over_the_clean_slab's_outermost_atom_A": 1.78, "most_displaced_atom_of_the_slab": "Zn, by 0.21 Å", "adatom's_Bader_charge_e": 0.2, "adatom's_Hirshfeld_moment_muB": 3.78, "cell's_moment_muB": 4.0, "highest_filled_and_lowest_empty_level_at_the_sampled_k_points_from_the_vacuum_eV": {"r²SCAN+rVV10": [-5.59, -4.28], "HSE06+D3(BJ)": [-5.93, -3.89]}, "adatom's_rough_share_of_the_motion_along_the_path": 0.91, "atoms_around_the_adatom_A": "Os 0.00 0.00 0.00; Zn 1.64 0.36 -1.95; Zn -1.64 0.36 -1.95; O 0.00 -0.35 -2.82; O 1.59 2.23 -1.77; O -1.59 2.23 -1.77; Zn 0.00 -2.30 -2.65; O 1.59 -2.91 -1.77; O -1.60 -2.91 -1.77; Zn 0.00 2.84 -2.63"}, "other site 1": {"energy_over_the_lowest_site_eV": 0.041, "nearest_neighbours_A": "2 O at 2.28, 1 Zn at 2.64, 1 Zn at 2.65, 1 Zn at 2.67", "height_over_the_clean_slab's_outermost_atom_A": 1.28, "most_displaced_atom_of_the_slab": "Zn, by 0.50 Å", "adatom's_Bader_charge_e": 0.34, "adatom's_Hirshfeld_moment_muB": 3.57, "cell's_moment_muB": 4.0, "highest_filled_and_lowest_empty_level_at_the_sampled_k_points_from_the_vacuum_eV": {"r²SCAN+rVV10": [-5.36, -4.06]}, "atoms_around_the_adatom_A": "Os 0.00 0.00 0.00; O 1.44 -1.25 -1.25; O -1.44 -1.25 -1.25; Zn -1.46 1.86 -1.19; Zn 1.46 1.86 -1.19; Zn 0.00 -0.71 -2.57; O 0.00 1.20 -2.46; Zn 1.58 -3.11 -1.62; Zn -1.59 -3.11 -1.61; Zn 3.20 -0.68 -2.06; Zn -3.20 -0.68 -2.06; O 3.16 1.25 -2.15; O -3.16 1.25 -2.15"}, "other site 2": {"energy_over_the_lowest_site_eV": 0.079, "nearest_neighbours_A": "1 O at 2.19, 1 O at 2.21, 1 Zn at 2.52, 1 Zn at 2.53, 1 Zn at 2.92", "height_over_the_clean_slab's_outermost_atom_A": 1.49, "most_displaced_atom_of_the_slab": "Zn, by 0.42 Å", "adatom's_Bader_charge_e": 0.29, "adatom's_Hirshfeld_moment_muB": 3.54, "cell's_moment_muB": 4.0, "highest_filled_and_lowest_empty_level_at_the_sampled_k_points_from_the_vacuum_eV": {"r²SCAN+rVV10": [-5.21, -4.2]}, "atoms_around_the_adatom_A": "Os 0.00 0.00 0.00; O 1.45 0.72 -1.47; O -1.49 0.72 -1.47; Zn 1.52 -1.35 -1.50; Zn -1.55 -1.33 -1.51; Zn -0.02 1.36 -2.59; O -0.02 -1.95 -2.58; Zn 3.16 1.26 -2.26; Zn -3.19 1.26 -2.25; O -0.02 3.30 -2.50"}, "other site 3": {"energy_over_the_lowest_site_eV": 0.132, "nearest_neighbours_A": "1 O at 2.05, 1 Zn at 2.55, 1 Zn at 3.01", "height_over_the_clean_slab's_outermost_atom_A": 1.67, "most_displaced_atom_of_the_slab": "Zn, by 0.50 Å", "adatom's_Bader_charge_e": 0.2, "adatom's_Hirshfeld_moment_muB": 3.68, "cell's_moment_muB": 4.0, "highest_filled_and_lowest_empty_level_at_the_sampled_k_points_from_the_vacuum_eV": {"r²SCAN+rVV10": [-5.17, -4.16]}, "atoms_around_the_adatom_A": "Os 0.00 0.00 0.00; O 0.18 -1.26 -1.61; Zn 0.16 2.02 -1.55; Zn -1.50 -0.55 -2.55; Zn 1.86 -0.57 -2.56; O -1.42 1.38 -2.69; O 1.77 1.36 -2.64; O -3.02 -1.26 -1.66; Zn 0.18 -3.11 -2.03; O 3.39 -1.25 -1.67"}, "rearranged structure": {"energy_over_the_lowest_site_eV": -1.024, "nearest_neighbours_A": "1 O at 1.80, 1 O at 2.15, 1 Zn at 2.38, 1 Zn at 2.45", "height_over_the_clean_slab's_outermost_atom_A": 0.82, "most_displaced_atom_of_the_slab": "O, by 2.18 Å, with its neighbours 1 Os at 1.80 Å", "adatom's_Bader_charge_e": 0.42, "adatom's_Hirshfeld_moment_muB": 1.43, "cell's_moment_muB": 2.0, "highest_filled_and_lowest_empty_level_at_the_sampled_k_points_from_the_vacuum_eV": {"r²SCAN+rVV10": [-4.95, -4.32]}, "atoms_around_the_adatom_A": "Os 0.00 0.00 0.00; O 1.07 1.30 0.64; O -1.98 -0.40 -0.73; Zn -0.68 0.54 -2.21; Zn 0.95 -2.07 -0.89; Zn 2.35 0.22 -1.50; Zn 0.91 2.80 -0.71; O -0.75 2.43 -1.89; Zn -2.17 -2.26 -1.13; O -0.56 -2.98 -1.82; O 2.50 2.17 -1.78; O -0.72 -0.41 -3.82; Zn -3.78 0.26 -1.55; Zn -2.32 3.22 -1.17; O 4.08 -0.37 -0.87"}}, "in_the_other_searches": {"rev-vdW-DF2": {"lowest site": {"nearest_neighbours_A": "1 O at 1.85, 1 O at 1.89, 1 Zn at 2.38, 2 Zn at 2.56", "size_of_the_adatom's_moment_muB": 0.0}, "saddle of the easiest hop": {"nearest_neighbours_A": "1 O at 1.90, 1 O at 2.19, 1 Zn at 2.44, 1 Zn at 2.63, 1 Zn at 2.67", "size_of_the_adatom's_moment_muB": 1.65}}, "PBEsol": {"lowest site": {"nearest_neighbours_A": "1 O at 1.85, 1 O at 1.86, 1 Zn at 2.35, 1 Zn at 2.54, 1 Zn at 2.55", "size_of_the_adatom's_moment_muB": 0.0}, "saddle of the easiest hop": {"nearest_neighbours_A": "1 O at 1.78, 1 Zn at 2.42", "size_of_the_adatom's_moment_muB": 1.91}}}, "clean_surface": {"band_edges_on_a_Γ_centred_2x2_mesh_from_the_vacuum_eV": {"r²SCAN+rVV10": [-5.91, -4.65], "HSE06+D3(BJ)": [-6.7, -4.17]}, "the_same_at_the_k_points_of_the_adatom's_runs,_which_can_miss_the_edges": {"r²SCAN+rVV10": [-6.07, -4.2], "HSE06+D3(BJ)": [-6.86, -3.74]}}, "free_atom": {"moment_muB": {"r²SCAN+rVV10": 4.0, "rev-vdW-DF2": 4.0, "PBEsol": 4.0, "HSE06+D3(BJ)": 4.0}}, "notes_on_the_results": {"doubts": ["In r²SCAN+rVV10 another search's lowest site relaxed into a rearranged structure, 1.02 eV under its own. So its barriers are those of a metastable adatom.", "r²SCAN+rVV10 converged on a lower minimum than the one given, which the search's last paths don't include, so it may have missed a lower site.", "The search met a structure in which the atom has gone beneath the surface, or displaced or reacted with its atoms, and which is 1.02 eV lower in r²SCAN+rVV10, 1.45 eV lower in rev-vdW-DF2 and 0.91 eV lower in PBEsol. So any barriers are those of a metastable adatom, and the barrier to that structure, which wasn't calculated, may be lower.", "In PBEsol a path between sites that is lower than the hop leads down into a rearranged structure, on the corrected potential. It wasn't counted as a hop, so the atom may well sink or react before it hops, and no rates are given.", "In r²SCAN+rVV10, rev-vdW-DF2, PBEsol and HSE06+D3(BJ) the spin differs between a site and its saddle. The barrier assumes that it changes freely, and a crossing of the two states elsewhere on the path could lie higher.", "The methods give the adatom unlike spins at its lowest site, with 1.8 μB in r²SCAN+rVV10, 0.0 μB in rev-vdW-DF2, 0.0 μB in PBEsol and 1.8 μB in HSE06+D3(BJ)."]}, "run_times": ["r²SCAN+rVV10 relaxation of a clean slab (128 atoms): 177 s on 16 vCPUs (AMD EPYC).", "search for sites and paths on the learned potential PET-MAD-S v1.6.0 (129 atoms): 689 s on 16 vCPUs (AMD EPYC).", "r²SCAN+rVV10 single points that steer the search in the DFT code, 24 runs (129 atoms): 16 to 37 s each on one H100.", "search for sites and paths on the learned potential PET-OMat-S v1.0.0, corrected to the DFT points so far, 18 runs (129 atoms): 252 to 6,824 s each on 16 vCPUs (AMD EPYC, Intel Xeon).", "r²SCAN+rVV10 points that settle a minimum, and its search for lower states, in the DFT code, 10 runs (129 atoms): 60 to 131 s each on one H100.", "r²SCAN+rVV10 points that settle a saddle, and its search for lower states, in the DFT code, 4 runs (129 atoms): 70 to 84 s each on one H100.", "r²SCAN+rVV10 single point of a clean slab, with the search for lower states, in the DFT code (128 atoms): 124 s on 16 vCPUs (AMD EPYC).", "r²SCAN+rVV10 states of a free atom in the DFT code (1 atoms): 363 s on 8 vCPUs (AMD EPYC).", "r²SCAN+rVV10 single point of a clean slab, for its band edges, in the DFT code (128 atoms): 7 s on one H200.", "r²SCAN+rVV10 single points for the adatom's vibrations in the DFT code, 2 runs (129 atoms): 34 to 39 s each on one H100.", "rev-vdW-DF2 relaxation of a clean slab, 2 runs (128 atoms): 33 to 136 s each on 16 vCPUs (AMD EPYC).", "rev-vdW-DF2 single point of a clean slab, with the search for lower states, in the DFT code (128 atoms): 88 s on 16 vCPUs (AMD EPYC).", "rev-vdW-DF2 states of a free atom in the DFT code (1 atoms): 53 s on 8 vCPUs (AMD EPYC).", "rev-vdW-DF2 points that settle a saddle, and its search for lower states, in the DFT code, 7 runs (129 atoms): 52 to 125 s each on one H100.", "rev-vdW-DF2 points that settle a minimum, and its search for lower states, in the DFT code, 4 runs (129 atoms): 39 to 106 s each on one H100.", "rev-vdW-DF2 single points that steer the search in the DFT code, 4 runs (129 atoms): 19 to 23 s each on one H100.", "PBEsol relaxation of a clean slab, 2 runs (128 atoms): 18 to 107 s each on 16 vCPUs (AMD EPYC).", "PBEsol single point of a clean slab, with the search for lower states, in the DFT code (128 atoms): 101 s on 16 vCPUs (AMD EPYC).", "PBEsol states of a free atom in the DFT code (1 atoms): 35 s on 8 vCPUs (AMD EPYC).", "PBEsol points that settle a saddle, and its search for lower states, in the DFT code, 5 runs (129 atoms): 50 to 104 s each on one H100.", "PBEsol points that settle a minimum, and its search for lower states, in the DFT code, 4 runs (129 atoms): 34 to 137 s each on one H100.", "PBEsol single points that steer the search in the DFT code, 5 runs (129 atoms): 16 to 26 s each on one H100.", "HSE06+D3(BJ) single point of a clean slab, with the search for lower states, in the DFT code (128 atoms): 51 s on one H200.", "HSE06+D3(BJ) states of a free atom in the DFT code (1 atoms): 298 s on 8 vCPUs (AMD EPYC 9755).", "HSE06+D3(BJ) single point of a clean slab, for its band edges, in the DFT code (128 atoms): 11 s on one H200.", "HSE06+D3(BJ) single points, with the search for lower states, in the DFT code (129 atoms): 271 s on one H100."]}